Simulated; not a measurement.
{"formula": "InAl3As4", "space_group": "P-43m", "property": "a dopant's or impurity's charge states, levels and formation energy", "of": {"defect": "P on In's site"}, "series": ["Guests on In's site in InAl3As4 (P-43m)", "P on In's site in different crystals"], "results": {"r²SCAN": {"method": {"name": "r²SCAN supercell at one k-point, searched from several starting structures in PBEsol, corrected for its size, and set against HSE06's band edges, with the energies of the states that are stable or nearly so from a larger supercell of 96 atoms", "program": "VASP 6.6.1 for the supercells and the alignment of the band edges, and our DFT code for the host's permittivities, gap in HSE06 and competing phases, with our own scripts for the search, the relaxations and the size correction", "known_error": "As it's run here, against 16 measured levels of s and p elements on a site (12 in Si or Ge), this method was 0.09 eV off on average, or 7% of the gap (34% at worst), where guessing mid-gap is 31% off. That passed our mark. It gave no value for 2 more. The tests of the method as it's run here weren't blind: the calculation, and our rules for which values count, were refined after results on those cases had been seen, though nothing was fitted to them. Formation energies were checked only for 8 interstitial 3d metals in Si, and were 0.43 eV (16%) from measured ones on average, and mostly too low.", "formation_energies": "They are VASP's, all lowered by 0.01 eV, which is our DFT code's difference from it on single points at a charge of +1, each with its own elements. That is because VASP's PAW files here are lighter."}, "values": {"host_band_gap_in_HSE06_eV": 2.15, "stable_charges": [2, 1, 0, -1], "transition_levels": [{"charges": "+2/+1", "above_valence_band_eV": 0.8, "below_conduction_band_eV": 1.35}, {"charges": "+1/0", "above_valence_band_eV": 1.2, "below_conduction_band_eV": 0.95}, {"charges": "0/-1", "above_valence_band_eV": 1.85, "below_conduction_band_eV": 0.3}], "formation_energy_with_fermi_level_at_valence_band_top_eV": {"+2": 0.13, "+1": 0.93, "0": 2.13, "-1": 3.98, "-2": 6.27}, "formation_energy_with_fermi_level_in_mid_gap_eV": 2.01, "growth_for_these_energies": {"favours_the_defect": "most", "chemical_potentials_from_elements_at_0_K_eV": {"P": -0.24, "In": -0.78}, "in_equilibrium_with": ["the phases into which the crystal would decompose, in its place", "elemental As", "solid InAs from the Materials Project", "solid AlAs from the Materials Project", "solid AlP from the Materials Project"]}, "unpaired_electrons": {"+2": 0, "+1": 1, "0": 0, "-1": 1}}, "bader_charges": {"method": "Bader's partition of r²SCAN's density in our DFT code, on VASP's structures and spins, in units of e. They are usually much smaller than formal charges.", "by_the_cell's_charge": {"+2": {"guest": -0.1, "atom_that_it_replaces": 0.83, "nearest_neighbours": [{"element": "As", "count": 4, "mean_charge": -1.22, "in_the_perfect_crystal": -1.78}]}, "+1": {"guest": -0.01, "atom_that_it_replaces": 0.83, "nearest_neighbours": [{"element": "As", "count": 4, "mean_charge": -1.4, "in_the_perfect_crystal": -1.78}]}, "0": {"guest": 0.06, "atom_that_it_replaces": 0.83, "nearest_neighbours": [{"element": "As", "count": 4, "mean_charge": -1.57, "in_the_perfect_crystal": -1.78}]}, "−1": {"guest": -0.23, "atom_that_it_replaces": 0.83, "nearest_neighbours": [{"element": "As", "count": 3, "mean_charge": -1.54, "in_the_perfect_crystal": -1.78}]}}}, "second_code": {"method": "Our DFT code repeated the stable states in r²SCAN as single points on VASP's structures and spins, with its own PAW files and its own energies of the elements. It then searched each for a lower electronic state, with the spin free and the atoms held. The structures, the band edges, any change in a larger supercell and any hydrogen-like estimate are taken from the first calculation, so those aren't checked.", "levels_above_valence_band": {"(+2/+1)": {"VASP_eV": 0.8, "dft_eV": 0.82, "difference_as_percent_of_the_gap": 0.7}, "(+1/0)": {"VASP_eV": 1.2, "dft_eV": 1.21, "difference_as_percent_of_the_gap": 0.5}, "(0/−1)": {"VASP_eV": 1.85, "dft_eV": 1.85, "difference_as_percent_of_the_gap": 0.0}}, "formation_energy_from_the_elements_in_mid_gap": {"VASP_eV": 2.55, "dft_eV": 2.54, "difference_as_percent": -0.5}, "search_by_charge": {"+2": "It found no state more than 0.05 eV lower.", "+1": "It found no state more than 0.05 eV lower.", "0": "It found no state more than 0.05 eV lower.", "−1": "It found no state more than 0.05 eV lower."}}, "g0w0": {"method": "Our DFT code ran G₀W₀ from r²SCAN, without spin–orbit coupling, on the host's own cell, with a k-mesh of 3×3×3, and on the defect's closed shells, with the supercell's 48 sites and one k-point. A closed shell's quasiparticle gives the level with the atoms held, and our own code corrects that for the cell's size, taking its charge as a point. VASP's energy of the relaxation that follows is added where an electron leaves, and subtracted where one arrives. A level that takes several electrons at once is the mean of its steps. These levels weren't converged in the cell's size or checked against measurements, and a d or f level can depend strongly on the functional from which G₀W₀ starts.", "host's_gap_eV": 2.34, "levels": {"(+2/+1)": {"r²SCAN's_level_as_percent_of_HSE06's_gap": 37, "G₀W₀'s_level_above_its_valence_band_eV": 0.95, "as_percent_of_its_gap": 41, "steps": [{"from_charge": 2, "to_charge": 1, "G₀W₀'s_level_with_the_atoms_held_eV": 1.23, "r²SCAN's_relaxation_energy_eV": 0.2, "change_in_a_larger_supercell_eV": -0.07}]}, "(+1/0)": {"r²SCAN's_level_as_percent_of_HSE06's_gap": 56, "G₀W₀'s_level_above_its_valence_band_eV": 1.3, "as_percent_of_its_gap": 56, "steps": [{"from_charge": 0, "to_charge": 1, "G₀W₀'s_level_with_the_atoms_held_eV": 1.19, "r²SCAN's_relaxation_energy_eV": 0.15, "change_in_a_larger_supercell_eV": -0.04}]}, "(0/−1)": {"r²SCAN's_level_as_percent_of_HSE06's_gap": 86, "G₀W₀'s_level_above_its_valence_band_eV": 2.02, "as_percent_of_its_gap": 86, "steps": [{"from_charge": 0, "to_charge": -1, "G₀W₀'s_level_with_the_atoms_held_eV": 2.49, "r²SCAN's_relaxation_energy_eV": 0.45, "change_in_a_larger_supercell_eV": -0.02}]}}}}, "HSE06": {"method": {"name": "HSE06 supercell at one k-point, with the atoms relaxed from where r²SCAN left them after a search in PBEsol, and corrected for its size, with r²SCAN's changes of energy in a larger supercell of 96 atoms", "program": "Our DFT code, after the semilocal runs in VASP 6.6.1, with our own scripts for the search, the relaxations and the size correction", "known_error": "As it's run here, against 18 measured levels of s and p elements on a site (13 in Si or Ge), this method was 0.08 eV off on average, or 9% of the gap (36% at worst), and mostly too high, where guessing mid-gap is 32% off. That passed our mark. The tests of the method as it's run here weren't blind: the calculation, and our rules for which values count, were refined after results on those cases had been seen, though nothing was fitted to them."}, "values": {"host_band_gap_eV": 2.15, "stable_charges": [2, 1, 0, -1], "transition_levels": [{"charges": "+2/+1", "above_valence_band_eV": 0.87, "below_conduction_band_eV": 1.28}, {"charges": "+1/0", "above_valence_band_eV": 1.24, "below_conduction_band_eV": 0.91}, {"charges": "0/-1", "above_valence_band_eV": 1.81, "below_conduction_band_eV": 0.34}], "capture_of_a_carrier": {"charge_before": 0, "captures": "hole", "zero_phonon_line_eV": 1.24, "relaxation_energy_eV": 0.17, "mean_phonon_energy_meV": 33, "huang_rhys_factor": 5.3, "classical_barrier_to_nonradiative_capture_eV": 1.65, "emission_peak_if_radiative_eV": 1.07, "emission_width_at_300_K_eV": 0.24}}}, "DD-RSH-CAM": {"method": {"name": "DD-RSH-CAM supercell at one k-point, with the atoms relaxed from where r²SCAN left them after a search in PBEsol, and corrected for its size, with r²SCAN's changes of energy in a larger supercell of 96 atoms", "program": "Our DFT code, after the semilocal runs in VASP 6.6.1, with our own scripts for the search, the relaxations and the size correction", "known_error": "As it's run here, against 16 measured levels of s and p elements on a site (13 in Si or Ge), this method was 0.10 eV off on average, or 10% of the gap (42% at worst), and mostly too high, where guessing mid-gap is 31% off. That passed our mark. It gave no value for 2 more. The tests of the method as it's run here weren't blind: the calculation, and our rules for which values count, were refined after results on those cases had been seen, though nothing was fitted to them."}, "values": {"host_band_gap_eV": 2.26, "stable_charges": [2, 1, 0, -1], "transition_levels": [{"charges": "+2/+1", "above_valence_band_eV": 0.92, "below_conduction_band_eV": 1.33}, {"charges": "+1/0", "above_valence_band_eV": 1.29, "below_conduction_band_eV": 0.96}, {"charges": "0/-1", "above_valence_band_eV": 1.91, "below_conduction_band_eV": 0.35}], "capture_of_a_carrier": {"charge_before": 0, "captures": "hole", "zero_phonon_line_eV": 1.29, "relaxation_energy_eV": 0.17, "mean_phonon_energy_meV": 33, "huang_rhys_factor": 5.1, "classical_barrier_to_nonradiative_capture_eV": 1.89, "emission_peak_if_radiative_eV": 1.13, "emission_width_at_300_K_eV": 0.23}}}}, "formation_energy_from_the_elements_in_mid_gap": {"about": "The guest comes from its element at 0 K, and any atom that it replaces returns to its own, so no compound limits their chemical potentials. The Fermi level is in the middle of HSE06's gap, and each method has its own lowest charge there. The elements have r²SCAN's structures and magnetic orders in each method, but for weak moments and moves worth under 0.05 eV, and any change that r²SCAN found in a larger supercell is added in each. Unless it's noted otherwise, the r²SCAN and rev-vdW-DF2 values are VASP's, shifted by our DFT code's difference from it on single points in r²SCAN. The HSE06 value comes from the same code and supercells as its levels, with no dispersion forces. The rev-vdW-DF2 value comes from single points in VASP on r²SCAN's structures and spins, at each charge within 0.5 eV of the lowest in r²SCAN. HSE06's and rev-vdW-DF2's formation energies haven't been checked against measurements.", "r²SCAN": {"program": "VASP, shifted towards our DFT code", "charge": 1, "energy_eV": 2.54}, "HSE06": {"program": "our DFT code", "charge": 1, "energy_eV": 2.51, "by_charge_with_fermi_level_at_valence_band_top_eV": {"+2": 0.56, "+1": 1.44, "0": 2.68, "−1": 4.48}}, "rev-vdW-DF2": {"program": "VASP, shifted towards our DFT code", "charge": 1, "energy_eV": 1.97}, "agreement": {"on_the_sign": "they agree", "spread_eV": 0.57, "spread_as_percent_of_the_mean_size": 24}}, "explaining_quantities": {"about": "These are for the first supercell, and the charges that came out stable, except those whose energy is only an estimate. Each functional relaxes from the last one's structure, and stops once it's predicted to gain under 8 meV more (16 in r²SCAN, after its first step), so distances may be a few hundredths of an Å off its own minimum, or still the last one's. One k-point can split bonds that should be equal, by as much as 6% for a soft centre in a narrow gap, and so a splitting of that size doesn't show a real distortion. A guest's move off its site may be false too. Orbitals are Kohn–Sham ones at the supercell's one k-point, which misses the band edges, and count from that functional's own valence-band top with no correction for the cell's charge, so they aren't transition levels. The nearest atoms needn't all be bonded.", "host_band_edges_on_r²SCAN's_structure_with_the_mean_potentials_aligned": {"r²SCAN": {"valence_band_top_eV": 0.0, "conduction_band_bottom_eV": 1.87}, "HSE06": {"valence_band_top_eV": -0.21, "conduction_band_bottom_eV": 1.94}}, "host_static_permittivity_in_r²SCAN_principal_values": [11.2, 11.2, 11.2], "r²SCAN": {"moments_and_shares": "within VASP's atomic spheres", "nearest_atoms_of_the_replaced_atom_Å": {"As": [2.61, 2.61, 2.61, 2.61]}, "by_charge": {"+2": {"nearest_atoms_Å": {"As": [2.39, 2.39, 2.39, 2.39]}, "guest_off_its_site_Å": 0.03, "largest_move_of_a_host_atom_Å": 0.23, "the_cell's_moment_μB": 0, "highest_filled_orbital": {"eV": -0.52, "percent_on_the_guest": 0}, "lowest_empty_orbital": {"eV": 1.15, "percent_on_the_guest": 22}}, "+1": {"no_atom_moved_in_this_functional": true, "nearest_atoms_Å": {"As": [2.45, 2.46, 2.46, 2.46]}, "guest_off_its_site_Å": 0.02, "largest_move_of_a_host_atom_Å": 0.17, "the_cell's_moment_μB": 1, "moment_on_the_guest_μB": 0.1, "highest_filled_orbital": {"eV": 0.93, "percent_on_the_guest": 21}, "lowest_empty_orbital": {"eV": 1.28, "percent_on_the_guest": 21}}, "0": {"nearest_atoms_Å": {"As": [2.53, 2.53, 2.54, 2.55]}, "guest_off_its_site_Å": 0.01, "largest_move_of_a_host_atom_Å": 0.08, "the_cell's_moment_μB": 0, "highest_filled_orbital": {"eV": 1.07, "percent_on_the_guest": 19}, "lowest_empty_orbital": {"eV": 2.0, "percent_on_the_guest": 19}}, "-1": {"nearest_atoms_Å": {"As": [2.42, 2.44, 2.47], "Al": [3.17]}, "guest_off_its_site_Å": 1.13, "largest_move_of_a_host_atom_Å": 0.28, "the_cell's_moment_μB": 1, "moment_on_the_guest_μB": 0.17, "highest_filled_orbital": {"eV": 1.28, "percent_on_the_guest": 26}, "lowest_empty_orbital": {"eV": 1.85, "percent_on_the_guest": 27}}}}, "HSE06": {"moments_and_shares": "Hirshfeld's and Voronoi's, in our DFT code", "nearest_atoms_of_the_replaced_atom_Å": {"As": [2.6, 2.6, 2.6, 2.6]}, "by_charge": {"+2": {"nearest_atoms_Å": {"As": [2.38, 2.38, 2.38, 2.39]}, "guest_off_its_site_Å": 0.03, "largest_move_of_a_host_atom_Å": 0.24, "the_cell's_moment_μB": 0, "highest_filled_orbital": {"eV": -0.56, "percent_on_the_guest": 0}, "lowest_empty_orbital": {"eV": 1.59, "percent_on_the_guest": 12}}, "+1": {"nearest_atoms_Å": {"As": [2.45, 2.46, 2.46, 2.46]}, "guest_off_its_site_Å": 0.01, "largest_move_of_a_host_atom_Å": 0.15, "the_cell's_moment_μB": 1, "moment_on_the_guest_μB": 0.1, "highest_filled_orbital": {"eV": 1.04, "percent_on_the_guest": 12}, "lowest_empty_orbital": {"eV": 1.65, "percent_on_the_guest": 12}}, "0": {"nearest_atoms_Å": {"As": [2.52, 2.52, 2.53, 2.54]}, "guest_off_its_site_Å": 0.01, "largest_move_of_a_host_atom_Å": 0.09, "the_cell's_moment_μB": 0, "highest_filled_orbital": {"eV": 1.15, "percent_on_the_guest": 12}, "lowest_empty_orbital": {"eV": 2.31, "percent_on_the_guest": 13}}, "-1": {"nearest_atoms_Å": {"As": [2.41, 2.43, 2.47], "Al": [3.16]}, "guest_off_its_site_Å": 1.14, "largest_move_of_a_host_atom_Å": 0.33, "the_cell's_moment_μB": 1, "moment_on_the_guest_μB": 0.23, "highest_filled_orbital": {"eV": 1.39, "percent_on_the_guest": 19}, "lowest_empty_orbital": {"eV": 2.19, "percent_on_the_guest": 16}}}}, "DD-RSH-CAM": {"moments_and_shares": "Hirshfeld's and Voronoi's, in our DFT code", "nearest_atoms_of_the_replaced_atom_Å": {"As": [2.61, 2.61, 2.61, 2.61]}, "by_charge": {"+2": {"nearest_atoms_Å": {"As": [2.38, 2.38, 2.38, 2.38]}, "guest_off_its_site_Å": 0.02, "largest_move_of_a_host_atom_Å": 0.25, "the_cell's_moment_μB": 0, "highest_filled_orbital": {"eV": -0.56, "percent_on_the_guest": 0}, "lowest_empty_orbital": {"eV": 1.7, "percent_on_the_guest": 12}}, "+1": {"no_atom_moved_in_this_functional": true, "nearest_atoms_Å": {"As": [2.45, 2.46, 2.46, 2.46]}, "guest_off_its_site_Å": 0.02, "largest_move_of_a_host_atom_Å": 0.17, "the_cell's_moment_μB": 1, "moment_on_the_guest_μB": 0.1, "highest_filled_orbital": {"eV": 1.02, "percent_on_the_guest": 12}, "lowest_empty_orbital": {"eV": 1.76, "percent_on_the_guest": 12}}, "0": {"nearest_atoms_Å": {"As": [2.51, 2.51, 2.52, 2.53]}, "guest_off_its_site_Å": 0.01, "largest_move_of_a_host_atom_Å": 0.1, "the_cell's_moment_μB": 0, "highest_filled_orbital": {"eV": 1.14, "percent_on_the_guest": 12}, "lowest_empty_orbital": {"eV": 2.43, "percent_on_the_guest": 12}}, "-1": {"nearest_atoms_Å": {"As": [2.4, 2.43, 2.46], "Al": [3.16]}, "guest_off_its_site_Å": 1.14, "largest_move_of_a_host_atom_Å": 0.35, "the_cell's_moment_μB": 1, "moment_on_the_guest_μB": 0.23, "highest_filled_orbital": {"eV": 1.38, "percent_on_the_guest": 18}, "lowest_empty_orbital": {"eV": 2.3, "percent_on_the_guest": 16}}}}}, "structure": {"host": {"relaxed_in": "r²SCAN", "relaxed_by": "our DFT code", "cell": {"a": 5.781}, "sites": [["In", "1a", 0, 0, 0], ["Al", "3c", 0, 0.5, 0.5], ["As", "4e", 0.2605, 0.2605, 0.2605]], "starting_structure": "an ordered model of a disordered alloy, made by putting other elements into a structure from the Materials Project or the Crystallography Open Database and relaxing it with the learned potential PET-OMat"}, "defect_in_r²SCAN": {"supercell_vectors_Å": [[-5.781, -5.781, 5.781], [-5.781, 5.781, 5.781], [-5.781, 0.0, -11.561]], "the_16_nearest_atoms_from_the_guest_by_charge_Å": {"+2": [["As", -1.38, -1.37, 1.39], ["As", -1.38, 1.38, -1.38], ["As", 1.39, 1.37, 1.38], ["As", 1.4, -1.37, -1.38], ["Al", -0.06, -2.86, -2.86], ["Al", -2.87, -2.87, -0.08], ["Al", 0.08, -2.87, 2.87], ["Al", -2.88, 2.87, 0.08], ["Al", -2.88, -0.07, -2.87], ["Al", -0.05, 2.86, 2.89], ["Al", 0.07, 2.87, -2.89], ["Al", 2.89, -2.87, 0.08], ["Al", 2.9, 2.87, -0.07], ["Al", -2.87, 0.08, 2.9], ["Al", 2.9, -0.07, 2.88], ["Al", 2.89, 0.07, -2.9]], "+1": [["As", -1.41, -1.42, 1.41], ["As", -1.42, 1.42, -1.42], ["As", 1.43, 1.42, 1.41], ["As", 1.42, -1.41, -1.42], ["Al", 0.06, -2.86, 2.86], ["Al", -0.04, -2.86, -2.87], ["Al", -0.03, 2.86, 2.87], ["Al", -2.87, -2.86, -0.06], ["Al", -2.87, 2.86, 0.04], ["Al", 0.05, 2.86, -2.88], ["Al", 2.88, -2.86, 0.04], ["Al", -2.86, 0.05, 2.88], ["Al", -2.87, -0.04, -2.87], ["Al", 2.88, -0.04, 2.86], ["Al", 2.88, 2.86, -0.05], ["Al", 2.88, 0.04, -2.89]], "0": [["As", -1.46, -1.46, 1.46], ["As", 1.46, -1.46, -1.47], ["As", -1.46, 1.47, -1.46], ["As", 1.47, 1.48, 1.46], ["Al", 0.02, -2.86, 2.87], ["Al", -0.02, -2.86, -2.88], ["Al", 2.88, -2.86, 0.01], ["Al", -2.87, -2.87, -0.02], ["Al", 2.88, 0.01, 2.87], ["Al", -2.87, 0.03, 2.88], ["Al", -2.87, 0.0, -2.88], ["Al", -0.01, 2.88, 2.87], ["Al", 0.02, 2.88, -2.88], ["Al", -2.87, 2.88, 0.02], ["Al", 2.88, 0.03, -2.88], ["Al", 2.88, 2.89, -0.02]], "-1": [["As", -2.12, -0.82, 0.82], ["As", 0.81, -0.83, -2.15], ["As", 0.82, 2.18, 0.84], ["Al", 2.2, -2.2, -0.63], ["Al", 2.2, 0.66, 2.21], ["Al", -0.64, -2.21, 2.22], ["As", -1.98, 2.02, -1.99], ["As", 3.63, -0.84, 0.86], ["As", 0.85, -0.84, 3.64], ["As", 0.86, -3.64, 0.86], ["Al", -3.53, -2.2, -0.7], ["Al", -3.52, 0.71, 2.22], ["Al", 2.21, 0.7, -3.53], ["Al", 2.22, 3.55, -0.68], ["Al", -0.69, -2.21, -3.55], ["Al", -0.7, 3.55, 2.23]]}}}, "notes": {"on all the methods": ["Charges from +2 to −2 were calculated, in a supercell of 48 atoms whose images lie 10.0 Å apart. There, at one mean-value k-point, away from Γ, VASP relaxed 58 defect structures with PBEsol, and then, with r²SCAN, the best at each charge that the defect held. A relaxation stops, often at its first step in the second functional, once it is predicted to gain under 4 meV more in the first or 8 meV in the second (16 after its first step), and that gain is counted. One that runs out of steps may have up to 50 meV left. The size correction (after Kumagai and Oba) uses a static permittivity of 11.2. Of the structures in PBEsol, 36 began from random distortions, at charges of +2, +1, 0, −1 and −2. Where PBEsol left other forms near the best there, the lowest few were relaxed in r²SCAN too. Last, five in PBEsol began from the best structure of a nearby charge. That stage found no clearly lower state that is counted.", "Only the nearest neighbours are listed, so longer bonds may be left out.", "Every value leaves out spin–orbit coupling, which in r²SCAN narrows the host's gap by 0.10 eV (5%).", "The host was relaxed with its symmetry kept. On a coarser k-mesh that both codes took, VASP's gap with the supercell's PAW files differs from our DFT code's in HSE06 by +0.001 eV (+0.0%), and in DD-RSH-CAM by +0.015 eV (+0.7%).", "DD-RSH-CAM's share of exact exchange comes from the electronic permittivity in r²SCAN, and wasn't made self-consistent. Fitted to the screening in the random-phase approximation on r²SCAN's bands, its inverse range is 1.19 Å⁻¹.", "The search can still miss a lower structure. In 91 settled defects of a random sample, twelve further random starting structures at each charge that they held lowered the least energy at some Fermi level by over 0.1 eV in 11, in r²SCAN's first supercell. The median of those falls was 0.4 eV (17% of the gap), and the largest 1.9 eV. Counting unstable charges too, 27 of 424 states fell by over 0.1 eV. This record's values include no such further random structures.", "To scale any error here, 0.1 eV is 4.6% of this crystal's gap in HSE06. The tests and other runs of ours that the methods' notes cite mostly used earlier builds of the programs."], "on r²SCAN": ["Aligned by the mean electrostatic potential, HSE06's valence-band top lies 0.21 eV below r²SCAN's, and its conduction-band bottom 0.07 eV above r²SCAN's, whose gap is 1.87 eV with the supercell's settings. Unless it is said below, a deep level stays put while those edges move, so its depth changes by that edge's shift.", "With r²SCAN, VASP also relaxed the states that are stable or nearly so in a larger supercell, of 96 atoms whose images lie 14.2 Å apart, and corrected them likewise. That changed their energies by +0.09 eV at +2, +0.02 eV at +1, −0.01 eV at 0, −0.04 eV at −1 and +0.01 eV at −2. The results include those changes, while the structures and the relaxation that follows a capture are the first cell's. Any other charge takes the change of the nearest one that was repeated. Counting from the valence-band top, the first cell alone gave (+2/+1) at 0.87 eV; (+1/0) at 1.24 eV; (0/−1) at 1.87 eV.", "At a charge of +2, it has 4 As at 2.39 Å, where In had 4 As at 2.61 Å. At a charge of +1, with one unpaired electron and 78% of the atoms' spin on one P and four As, it has 4 As at 2.45 Å, where In had 4 As at 2.61 Å. At a charge of 0, it has 4 As at 2.54 Å, where In had 4 As at 2.61 Å. At a charge of −1, with one unpaired electron and 66% of the atoms' spin on one P and two As, it has 3 As at 2.42 to 2.47 Å, where In had 4 As at 2.61 Å (of which 1 As is now 3.46 Å away), and lies 1.1 Å off the site.", "These energies put the crystal 11 meV per atom above its competing phases of other formulas, which is within the functional's error, so it is taken as level with them, which narrows the chemical potentials' range or fixes them.", "At a charge of 0 the defect can capture a hole from the valence-band top, which frees 1.20 eV. Of that relaxation, 0.04 eV is the correction for the cell's size, mostly for the ions' polarisation beyond it. The motion and its forces are only those within the cell. By the forces that set off that motion, the phonons' mean energy is 31 meV, and so the Huang–Rhys factor is 4.8. That makes the band 0.16 eV wide at half its height in the cold, and 0.22 eV at 300 K. The two states' parabolas cross 1.9 eV up, which is the classical barrier to capture without light. Any error in HSE06's gap passes into these energies. Stiff modes rule the phonons' mean energy, so the Huang–Rhys factor is a lower bound. In our tests of an earlier version of this method in GaN, emission peaks were 0.15 to 0.9 eV too low, or 4 to 26% of its gap.", "The chemical potentials rest on energies at 0 K in r²SCAN, by our DFT code, of the elements, the host and any competing phases, each relaxed within its symmetry and searched for lower magnetic states in small cells. Those phases were picked from lists of known and predicted crystals by earlier calculations and learned potentials' estimates, so one may have been missed. Unmeasured cells that seem to be only the host with a little of the guest weren't counted."], "on HSE06": ["Our DFT code then relaxed the perfect cell and five of the defect's structures in HSE06, on the same lattice. The perfect cell's atoms moved by up to 0.01 Å, which gained 0.00 eV, and the defect's structures were given the same moves beforehand. The valence-band top and the gap of 2.15 eV are HSE06's by our DFT code for the crystal's own cell, whose atoms were relaxed likewise, but on a k-mesh and with its symmetry kept. That hardly changed the gap.", "At each structure's end our DFT code searched for a lower electronic state, with the net spin free. The atoms were held in that search, so it can miss a state that is lower only once they have moved. For the states that count it found none more than 0.03 eV lower.", "With r²SCAN, VASP also relaxed the states that are stable or nearly so in a larger supercell, of 96 atoms whose images lie 14.2 Å apart, and corrected them likewise. That changed their energies by +0.09 eV at +2, +0.02 eV at +1, −0.01 eV at 0, −0.04 eV at −1 and +0.01 eV at −2. HSE06 wasn't run in that cell, and its energies at those charges are given the same changes. Any other charge takes the change of the nearest one that was repeated.", "As the Fermi level rises through the gap, the defect's charge goes from +2 to +1, then 0, then −1. (+2/+1) lies 0.87 eV above the valence-band top and 1.28 eV below the conduction-band bottom. (+1/0) lies 1.24 eV above the valence-band top and 0.91 eV below the conduction-band bottom. (0/−1) lies 1.81 eV above the valence-band top and 0.34 eV below the conduction-band bottom.", "Counting from the valence-band top, the study from r²SCAN's energies, in the same gap, has (+2/+1) at 0.80 eV; (+1/0) at 1.20 eV; (0/−1) at 1.85 eV.", "At a charge of +2, it has 4 As at 2.38 Å, where In had 4 As at 2.60 Å. At a charge of +1, with one unpaired electron and 63% of the atoms' spin on four As and one P, it has 4 As at 2.46 Å, where In had 4 As at 2.60 Å. At a charge of 0, it has 4 As at 2.53 Å, where In had 4 As at 2.60 Å. At a charge of −1, with one unpaired electron and 63% of the atoms' spin on one P and three As, it has 3 As at 2.41 to 2.47 Å, where In had 4 As at 2.60 Å (of which 1 As is now 3.42 Å away), and lies 1.1 Å off the site.", "The defect's own relaxation in HSE06 gained 0.01 eV at +2, 0.00 eV at +1, 0.01 eV at 0, 0.02 eV at −1 and 0.01 eV at −2.", "At a charge of 0 the defect can capture a hole from the valence-band top, which frees 1.24 eV. The atoms then move, by 1.6 amu^½ Å in mass-weighted distance, and give 0.17 eV to phonons, so the emission peaks at 1.07 eV. Of that relaxation, 0.04 eV is the correction for the cell's size, mostly for the ions' polarisation beyond it. The motion and its forces are only those within the cell. By the forces that set off that motion, the phonons' mean energy is 33 meV, and so the Huang–Rhys factor is 5.3. That makes the band 0.18 eV wide at half its height in the cold, and 0.24 eV at 300 K. The two states' parabolas cross 1.6 eV up, which is the classical barrier to capture without light. Any error in HSE06's gap passes into these energies. Stiff modes rule the phonons' mean energy, so the Huang–Rhys factor is a lower bound. This hybrid's light, as it's calculated here, wasn't checked against measurement."], "on DD-RSH-CAM": ["Our DFT code then relaxed the perfect cell and five of the defect's structures in DD-RSH-CAM, on the same lattice. The perfect cell's atoms hardly moved. The valence-band top and the gap of 2.26 eV are DD-RSH-CAM's by our DFT code for the crystal's own cell, whose atoms were relaxed likewise, but on a k-mesh and with its symmetry kept. That hardly changed the gap. DD-RSH-CAM's share of exact exchange falls from 100% at short range to 11% at long range, which is the inverse of the crystal's electronic permittivity, and is half way between at 0.4 Å.", "At each structure's end our DFT code searched for a lower electronic state, with the net spin free. The atoms were held in that search, so it can miss a state that is lower only once they have moved. For the states that count it found none more than 0.03 eV lower.", "With r²SCAN, VASP also relaxed the states that are stable or nearly so in a larger supercell, of 96 atoms whose images lie 14.2 Å apart, and corrected them likewise. That changed their energies by +0.09 eV at +2, +0.02 eV at +1, −0.01 eV at 0, −0.04 eV at −1 and +0.01 eV at −2. DD-RSH-CAM wasn't run in that cell, and its energies at those charges are given the same changes. Any other charge takes the change of the nearest one that was repeated.", "As the Fermi level rises through the gap, the defect's charge goes from +2 to +1, then 0, then −1. (+2/+1) lies 0.92 eV above the valence-band top and 1.33 eV below the conduction-band bottom. (+1/0) lies 1.29 eV above the valence-band top and 0.96 eV below the conduction-band bottom. (0/−1) lies 1.91 eV above the valence-band top and 0.35 eV below the conduction-band bottom.", "Counting from the valence-band top, the study from r²SCAN's energies, in HSE06's gap of 2.2 eV, has (+2/+1) at 0.80 eV; (+1/0) at 1.20 eV; (0/−1) at 1.85 eV. That puts (+2/+1) 1.35 eV, (+1/0) 0.95 eV and (0/−1) 0.30 eV below HSE06's conduction-band bottom.", "At a charge of +2, it has 4 As at 2.38 Å, where In had 4 As at 2.61 Å. At a charge of +1, with one unpaired electron and 63% of the atoms' spin on four As and one P, it has 4 As at 2.45 Å, where In had 4 As at 2.61 Å. At a charge of 0, it has 4 As at 2.52 Å, where In had 4 As at 2.61 Å. At a charge of −1, with one unpaired electron and 62% of the atoms' spin on one P and three As, it has 3 As at 2.40 to 2.46 Å, where In had 4 As at 2.61 Å (of which 1 As is now 3.40 Å away), and lies 1.1 Å off the site.", "The defect's own relaxation in DD-RSH-CAM gained 0.01 eV at +2, 0.00 eV at +1, 0.01 eV at 0, 0.02 eV at −1 and 0.01 eV at −2.", "At a charge of 0 the defect can capture a hole from the valence-band top, which frees 1.29 eV. The atoms then move, by 1.6 amu^½ Å in mass-weighted distance, and give 0.17 eV to phonons, so the emission peaks at 1.13 eV. Of that relaxation, 0.04 eV is the correction for the cell's size, mostly for the ions' polarisation beyond it. The motion and its forces are only those within the cell. By the forces that set off that motion, the phonons' mean energy is 33 meV, and so the Huang–Rhys factor is 5.1. That makes the band 0.18 eV wide at half its height in the cold, and 0.23 eV at 300 K. The two states' parabolas cross 1.9 eV up, which is the classical barrier to capture without light. Any error in DD-RSH-CAM's gap passes into these energies. Stiff modes rule the phonons' mean energy, so the Huang–Rhys factor is a lower bound. This hybrid's light, as it's calculated here, wasn't checked against measurement."]}, "run_times": ["HSE06 single point, with a search for lower states, in our DFT code, 2 runs (48 atoms): 124 to 178 s each on 8 vCPUs (AMD EPYC).", "HSE06 relaxation, with a search for lower states, in our DFT code, 6 runs (48 atoms): 80 to 502 s each on 8 vCPUs (AMD EPYC, Intel Xeon).", "HSE06 band edges of the host in our DFT code, 2 runs (8 atoms): 7 to 12 s each on 16 vCPUs (AMD EPYC).", "HSE06 relaxation of the host's own cell in our DFT code (8 atoms): 13 s on 8 vCPUs (AMD EPYC).", "DD-RSH-CAM single point, with a search for lower states, in our DFT code, 2 runs (48 atoms): 121 to 222 s each on 8 vCPUs (AMD EPYC, Intel Xeon).", "DD-RSH-CAM relaxation, with a search for lower states, in our DFT code, 6 runs (48 atoms): 56 to 520 s each on 8 vCPUs (AMD EPYC, Intel Xeon).", "DD-RSH-CAM band edges of the host in our DFT code, 2 runs (8 atoms): 8 to 15 s each on 16 vCPUs (AMD EPYC).", "DD-RSH-CAM relaxation of the host's own cell in our DFT code (8 atoms): 19 s on 8 vCPUs (AMD EPYC).", "HSE06 single point of a reference in our DFT code, 2 runs (1 to 4 atoms): 9 to 15 s each on 8 vCPUs (AMD EPYC).", "r²SCAN single point, with a search for lower states, in our DFT code, 5 runs (48 atoms): 37 to 112 s each on 8 vCPUs (AMD EPYC, Intel Xeon).", "r²SCAN single point of a reference in our DFT code, 2 runs (1 to 4 atoms): 3 s each on 8 vCPUs (AMD EPYC).", "G₀W₀ of the host in our DFT code (8 atoms): 47 s on 16 vCPUs (Intel Xeon).", "G₀W₀ of a doped supercell in our DFT code, 2 runs (48 atoms): 53 to 55 s each on 16 vCPUs (AMD EPYC)."]}